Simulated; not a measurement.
{"formula": "AgVAsO6", "space_group": "C2/c", "property": "relaxed structure and formation energy", "method": {"name": "r²SCAN", "program": "dft", "known_error": "On oxides and halides in our tests, it missed measured formation enthalpies by 0.07 eV per atom and volumes by 1% on average. Its competing phases and elements may have used one too. Put on one zero, their energies agreed within 0.13 meV per atom in nine of ten, but about one magnetic run in fifty ended in another state."}, "notes": ["A learned potential took the relaxation's first steps, and DFT finished it. No distortion of lower symmetry was looked for, except any that an order of spins or orbitals brings, so the crystal may be unstable against one.", "The hull is built from a list of measured and predicted phases of these elements, in the same method. Most of those were relaxed by a learned potential and then loosely by DFT, which in a few left the potential's cell as it was.", "In our tests the cohesive energies of 22 transition metals missed by 0.4 eV per atom on average, and a compound carries its elements' errors in proportion.", "A label such as O1 counts that element's sites, in the structure's order.", "The formation energy is relative to fcc Ag, bcc V, black As (not its usual form) and O₂ molecules.", "Our list of phases has no other structure of this formula, so none was compared.", "Its gap is called direct or indirect in the zone of the magnetic cell, which is twice as large as the crystal's primitive cell and folds its bands.", "r²SCAN can choose the wrong magnetic order, or give one to a crystal that really has none."], "caution": "Some of these results are doubtful; see the notes after them.", "structure": {"cell": {"a": 4.804, "b": 8.804, "c": 9.534, "beta": 92.13}, "sites": [["Ag", "4a", 0, 0, 0], ["V", "4e", 0, 0.3034, 0.25], ["As", "4e", 0, 0.631, 0.25], ["O", "8f", 0.1431, 0.4723, 0.3527], ["O", "8f", 0.1983, 0.2308, 0.8535], ["O", "8f", 0.1999, 0.156, 0.3621]], "relaxed_in": "r²SCAN", "before_relaxation": {"source": "a calculated one from the Alexandria database", "space_group": "P-31c", "cell": {"a": 5.017, "c": 9.622}, "sites": [["Ag", "2b", 0, 0, 0], ["V", "2c", "1/3", "2/3", 0.25], ["As", "2d", "2/3", "1/3", 0.25], ["O", "12i", 0.006, 0.3795, 0.6434]]}}, "values": {"formation_energy_eV_per_atom": -1.453, "energy_above_hull_meV_per_atom": 73, "cohesive_energy_eV_per_atom": 4.5, "band_gap_eV": 0.48, "gap_is_direct": false, "least_direct_gap_eV": 0.54, "density_g_per_cm3": 5.44, "volume_Å3_per_atom": 11.19, "magnetic_order": "antiferromagnetic", "kind_of_order_is_decided_in_this_method": false, "net_moment_μB_per_formula_unit": 0.0, "dimensions_of_bonding": 3, "is_polar": false, "nearest_neighbours_Å": {"As–O": 1.81, "V–O": 1.81, "Ag–O": 2.15}, "neighbours": {"Ag": "6 O (2 at 2.15, 2 at 2.19 and 2 at 2.66 Å) [AgO₆ octahedron, uneven bonds, angles 82 to 98°; 2 more O at 3.09 Å]", "V": "6 O (2 at 1.81, 2 at 1.90 and 2 at 1.92 Å) [VO₆ octahedron, angles 77 to 98°]", "As": "6 O (2 at 1.81, 2 at 1.83 and 2 at 1.84 Å) [AsO₆ octahedron, angles 80 to 97°]", "O1": "1 As at 1.83 Å, 1 V at 1.90 Å (As–O–V 102°) and 1 Ag at 2.19 Å", "O2": "1 V at 1.81 Å, 1 As at 1.81 Å (V–O–As 103°) and 1 Ag at 2.66 Å", "O3": "1 As at 1.84 Å, 1 V at 1.92 Å (As–O–V 98°) and 1 Ag at 2.15 Å"}, "shortest_distances_of_other_pairs_Å": {"Ag–V": 3.58}, "lowest_mixture_of_other_formulas": [{"formula": "AgAs2O6", "space_group": "C2/c", "share_of_atoms": 0.444, "formation_energy_eV_per_atom": -1.049, "structure_is_from": "our own calculations"}, {"formula": "AgV3O8", "space_group": "P2_1/m", "share_of_atoms": 0.444, "formation_energy_eV_per_atom": -2.23, "structure_is_from": "the Materials Project"}, {"formula": "Ag2AsO4", "space_group": "Fddd", "share_of_atoms": 0.086, "formation_energy_eV_per_atom": -0.79, "structure_is_by_analogy": true}, {"formula": "O2", "space_group": "C2/m", "share_of_atoms": 0.025, "formation_energy_eV_per_atom": -0.028, "structure_is_from": "the Materials Project"}], "energy_above_that_mixture_meV_per_atom": 73}, "notes_on_the_results": {"notes": ["The crystal's relaxation began in space group P-31c with 18 atoms in the primitive cell, and didn't keep that symmetry.", "Through its 6 O, Ag shares corners with 6 V and 6 As. Through its 6 O, V shares edges with 3 As, and corners with 6 Ag. Through its 6 O, As shares edges with 3 V, and corners with 6 Ag.", "The magnetic order is undecided, since the states that were compared may fill their orbitals differently.", "Against the structure on which the magnetic orders were first compared, the lowest one's relaxation strains the crystal by up to 3.3% and shifts atoms by up to 0.36 Å.", "Without a U, the gap in r²SCAN of a compound with moments on an open d shell can be several times too narrow."]}, "run_times": {"relaxation_and_ground_state": ["The learned potential PET-OMat, first guess at the structure, which DFT may not use (18 atoms): 7 s on 4 vCPUs (Intel Xeon).", "r²SCAN single point, 3 runs (18 atoms): from 12 s (196 k-points, light settings) to 15 s (108 k-points, spin-polarised, light settings) on 4 vCPUs (AMD EPYC), summing to 42 s.", "r²SCAN single point, 20 runs (spin-polarised): from 9 s (18 atoms, 196 k-points, light settings) to 1.9 min (36 atoms, 300 k-points) on 16 vCPUs (AMD EPYC), summing to 11 min.", "r²SCAN relaxation, 3 runs (spin-polarised): from 20 s (18 atoms, 256 k-points, 6 steps) to 5.0 min (36 atoms, 300 k-points, 10 steps) on 16 vCPUs (AMD EPYC), summing to 6.8 min.", "r²SCAN single point with band energies, 4 runs (36 atoms, 300 k-points, spin-polarised): from 81 s (bands at 10 k-points) to 2.0 min (bands at 131 k-points) on 16 vCPUs (AMD EPYC), summing to 6.5 min.", "Together these used 6.5 vCPU-hours."]}}